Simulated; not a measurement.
{"property": "binding energies and charge levels of a defect pair", "host": "litharge-type SnO", "formula": "SnO", "space_group": "P4/nmm", "defect": "Ga on a site of Sn next to K on a site of Sn", "symbol": "Ga_Sn–K_Sn", "method": "The defects' values and the gaps are calculated by DFT, and not measured. The main ones are the hybrid HSE06's, with r²SCAN's beside them where those were obtained. The program is the DFT code, a plane-wave PAW code, at 420 eV, with one mean-value k-point in each supercell. In every functional the cell is held at r²SCAN's lattice, and the host's sites and the distances between them are r²SCAN's. At each charge r²SCAN relaxed many starts in the small cell (sites, bonds made or broken, spins and random moves), and the best of those in the main cell. HSE06 then relaxed the best few at the charges that might be stable, with further starts where a carrier might settle on one atom. Charged cells have Kumagai and Oba's correction (Phys. Rev. B 89, 195205), by our own code, with the static permittivity. Band edges are the perfect crystal's in the same functional, a hybrid's from a coarse mesh plus r²SCAN's change to a fine one, and they aren't shifted to the measured gap. As a check of the size, r²SCAN's lowest structures were relaxed again in the large cell. There is no spin–orbit coupling, dispersion term or vibrational energy. Each run's spin is collinear and fixed. Open shells with no net spin were tried only on dangling bonds in a covalent crystal, or where some moments had turned over by themselves. Holes on separate anions were mostly tried only with parallel spins, so their net spin is undecided.", "known_error": "Against 60 measured levels of pairs, most of them in Si and none a deep one in an oxide, this method's HSE06 missed by 0.09 eV on average and by at most 0.42, so close levels or spins may be in the wrong order, and 14 of the 60 came out metastable or at or beyond a band's edge. Against 18 measured binding energies HSE06 missed by 0.21 eV on average and by at most 0.74, nearly always binding too strongly. Other functionals' values weren't checked against measurements. Levels in wide-gap oxides and nitrides are probably less sure, since they move with the share of exact exchange. The large cell moved about 95% of r²SCAN's levels and bindings by 0.09 eV or less, though it tends to move a layered host's further. Searching 61 defects again, with three times the random moves, found a lower state in HSE06 for 5 of them, by 0.2 to 0.5 eV, and at 7 of 183 stable charges.", "definitions": "The two parts are nearest neighbours of their kinds of site, and an interstitial lies beside its partner or on an atom beside it. A binding energy is the separate parts' energy less the pair's, so it's positive where they attract. At a fixed charge the parts share it in the cheapest way that their counted states allow, which may leave a hole (h⁺) or an electron (e⁻) to the crystal. At a given Fermi level each has its own stable charge, and electrons come and go at that level. A neutral defect is the lowest of its neutral state and its charged ones with their carriers given to the crystal, at the band's edge or self-trapped. Each charge has the lowest sites, shape and spin that were found for it, so a level may join states on unlike sites. Levels are thermodynamic. Stable charges, structures and unlabelled values are HSE06's. A level at or just beyond an edge is of a localised state, and may lie inside the real gap, above all where HSE06's is too narrow. Another functional's values are for the same charges, from its own valence band, and may lie outside its own gap. They're left out where no such state was obtained in it, or its lowest isn't counted. A state isn't counted if a carrier has over 30% of its weight spread on the far half of the atoms, so shallow, hydrogen-like levels are missing, and such a donor or acceptor shows as charged across the gap. Nor is one in which the host breaks down at an extreme charge, by joining its anions with more holes than the parts bring or by further atoms leaving their sites, though most that have a milder charge's shape do count, as do most pairs with v_O at +2. Such states weren't searched in full. A state's energy is its cell's less the perfect cell's, with its electrons exchanged at the valence band's top and no reservoir for its atoms. Its nearest atoms are in Å from its middle. An atom's moment is the spin in its share of the cell, which can be a neighbour's dangling bond's. A small v is a vacancy.", "notes_with_values_in_HSE06_unless_they_name_another_method": [], "band_gap_eV": {"HSE06": 0.61, "r2SCAN": 0.37}, "binding_energies": {"at_fixed_charge": [{"reaction": "Ga_Sn(+1) + K_Sn(-1) → Ga_Sn–K_Sn(0)", "binding_eV": {"HSE06": 0.47}}, {"reaction": "Ga_Sn(-1) + K_Sn(-1) → Ga_Sn–K_Sn(-2)", "binding_eV": {"HSE06": -0.07, "r2SCAN": -0.08, "r2SCAN_in_the_large_cell": -0.03}}], "by_fermi_level_in_HSE06": [{"fermi_level": "the valence band's top", "reaction": "Ga_Sn(+1) + K_Sn(-1) → Ga_Sn–K_Sn(0)", "binding_eV": {"HSE06": 0.47}}, {"fermi_level": "mid-gap", "reaction": "Ga_Sn(-1) + K_Sn(-1) → Ga_Sn–K_Sn(0) + 2 e⁻", "binding_eV": {"HSE06": 0.24}}, {"fermi_level": "the conduction band's bottom", "reaction": "Ga_Sn(-1) + K_Sn(-1) → Ga_Sn–K_Sn(-2)", "binding_eV": {"HSE06": -0.07}}], "between_neutral_defects_in_HSE06": {"binding_eV": {"HSE06": 0.63}, "with_their_carriers_in_the_crystal": ["K_Sn(-1)"]}}, "stable_charges_in_HSE06": [0, -2], "charge_transition_levels": [{"transition": "(0/-2)", "above_valence_band_eV": {"HSE06": 0.46, "r2SCAN": 0.21, "r2SCAN_in_the_large_cell": 0.13}, "below_conduction_band_in_HSE06_eV": 0.15}], "levels_of_metastable_charges_between": [{"transition": "(0/-1)", "above_valence_band_eV": {"HSE06": 0.6, "r2SCAN": 0.25}, "below_conduction_band_in_HSE06_eV": 0.02}, {"transition": "(-1/-2)", "above_valence_band_eV": {"HSE06": 0.33, "r2SCAN": 0.18}, "below_conduction_band_in_HSE06_eV": 0.28}], "parts_alone": {"Ga_Sn": {"stable_charges_in_HSE06": [1, 0, -1], "charge_transition_levels": [{"transition": "(+1/0)", "above_valence_band_eV": {"HSE06": 0.16}, "below_conduction_band_in_HSE06_eV": 0.45}, {"transition": "(0/-1)", "above_valence_band_eV": {"HSE06": 0.23}, "below_conduction_band_in_HSE06_eV": 0.39}]}, "K_Sn": {"stable_charges_in_HSE06": [-1], "charge_transition_levels": []}}, "states": [{"method": "HSE06", "charge": 0, "stable_for_fermi_levels_eV": [0.0, 0.46], "net_spin_μB": 0, "structure": "One O lies between the sites, with 1 Ga at 1.81 Å and 1 Sn at 2.10 Å. One K lies 0.32 Å from a 4-fold site of Sn, with 4 O at 2.61 to 2.77 Å. One Ga lies 0.34 Å from a 4-fold site of Sn, with 4 O at 1.81 to 1.89 Å. A 4-fold site of O is empty, 3.20 Å from the O, 4.46 Å from the K and 2.32 Å from the Ga. Of the host's other atoms, these have drawn apart: Sn–O from 2.22 to 2.97 Å and Sn–O from 2.22 to 3.08 Å.", "energy_eV": {"HSE06": 6733.606}, "of_which_Kumagai_Oba_correction_eV": 0, "nearest_atoms": ["O 0.59 0.17 -2.14", "K -1.42 -1.89 1.98", "Ga 0.45 -0.21 -0.37", "O -1.16 0.34 0.36", "O 0.69 -1.95 0.29", "O 2.04 0.41 0.45", "Sn 1.92 1.59 -2.90", "Sn -1.56 1.87 1.72", "Sn 2.36 1.99 1.77", "O -1.30 3.62 0.54", "O 2.03 3.70 0.51", "Sn 0.35 4.02 -0.77", "O -3.55 -1.85 0.48", "O -1.45 -3.96 0.35", "O 2.31 0.05 -4.35", "O 0.36 1.97 -4.35", "Sn 2.28 -1.89 -3.24", "Sn -1.57 1.87 -3.23", "Sn -1.44 -1.84 -3.25", "O 0.44 -1.88 -4.46"], "next_state_found": {"method": "HSE06", "higher_by_eV": {"HSE06": 0.08}, "net_spin_μB": 0, "structure": "One Ga lies 0.98 Å from a 4-fold site of Sn, with 4 O at 1.84 to 1.89 Å. One K lies on a 4-fold site of Sn, with 4 O at 2.61 to 2.65 Å. Those two atoms are 4.05 Å apart."}}, {"method": "HSE06", "charge": -1, "stable_for_fermi_levels_eV": null, "net_spin_μB": 1, "structure": "One Ga lies 0.39 Å from a 4-fold site of Sn, with 4 O at 1.93 to 2.07 Å. One K lies 0.31 Å from a 4-fold site of Sn, with 4 O at 2.61 to 2.64 Å. Those two atoms are 3.85 Å apart. Its largest moments, in μB, are 0.52 on Ga.", "energy_eV": {"HSE06": 6734.203}, "of_which_Kumagai_Oba_correction_eV": 0.219}, {"method": "HSE06", "charge": -2, "stable_for_fermi_levels_eV": [0.46, 0.61], "net_spin_μB": 0, "structure": "One Ga lies on a 4-fold site of Sn, with 4 O at 2.14 to 2.45 Å. One K lies 0.37 Å from a 4-fold site of Sn, with 4 O at 2.62 to 2.66 Å. Those two atoms are 3.57 Å apart.", "energy_eV": {"HSE06": 6734.536}, "of_which_Kumagai_Oba_correction_eV": 0.602, "nearest_atoms": ["Ga 0.98 -0.97 1.13", "K -0.98 0.97 -1.13", "O 2.79 -0.89 2.26", "O 0.87 -2.78 2.28", "O 0.87 1.08 2.41", "O -1.12 -0.87 2.40", "O -1.02 -1.06 -2.79", "O 1.08 0.98 -2.76", "O -1.00 3.06 -2.76", "O -3.10 1.03 -2.74"], "next_state_found": {"method": "HSE06", "higher_by_eV": {"HSE06": 0.22}, "net_spin_μB": 0, "structure": "One Ga lies 0.33 Å from a 4-fold site of Sn, with 2 O at 2.00 to 2.01 Å. One K lies 0.30 Å from a 4-fold site of Sn, with 4 O at 2.60 to 2.64 Å. Those two atoms are 3.57 Å apart."}}], "search": {"charges_tried": [-4, -3, -2, -1, 0, 1], "r2SCAN_relaxations_in_the_small_cell": 293, "r2SCAN_relaxations_in_the_main_cell": 30, "HSE06_relaxations": 11}, "host_crystal": {"lattice": "relaxed in r²SCAN", "primitive_cell_Å": ["3.8076 0.0000 0.0000", "0.0000 3.8076 0.0000", "0.0000 0.0000 4.9395"], "atoms_Å": ["Sn 0.9519 0.9519 1.1471", "Sn 2.8557 2.8557 3.7924", "O 2.8557 0.9519 0.0000", "O 0.9519 2.8557 0.0000"], "static_permittivity_in_r2SCAN_xx_yy_zz": [20.8, 20.8, 11.6], "supercells": {"small": {"atoms": 72, "nearest_image_Å": 11.3}, "main": {"atoms": 120, "nearest_image_Å": 13, "matrix": [[-1, -2, 2], [2, 1, 2], [-2, 3, 0]], "k_point": [0.23, -0.23, -0.25]}, "large": {"atoms": 240, "nearest_image_Å": 17}}}, "run_times": ["search of many r²SCAN relaxations, four at a time, in the small cell, 9 runs (72 atoms): 740 to 1,531 s each on 16 vCPUs (AMD EPYC).", "r²SCAN relaxation, in the main cell, 31 runs: 50 to 223 s each on 8 vCPUs (AMD EPYC, Intel Xeon).", "HSE06 band edges, in the primitive cell (4 atoms): 7 s on 32 vCPUs (AMD EPYC).", "r²SCAN band edges, in the primitive cell, 2 runs (4 atoms): 6 to 8 s each on 32 vCPUs (AMD EPYC).", "HSE06 relaxation, in the main cell, 12 runs: 6 to 10 s each on one H100.", "r²SCAN relaxation, in the large cell, 3 runs: 5 to 7 s each on one H100."]}